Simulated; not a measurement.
{"formula": "LaAuGa2", "space_group": "Cmcm", "property": "Mössbauer parameters", "of": {"nucleus": "197Au"}, "method": {"name": "r²SCAN", "program": "dft", "known_error": "Those of linear gold(I) were 11 to 38% too small, and those of square-planar gold(III) up to 1.9 mm/s off, most of all where the measured one is near zero."}, "notes": ["Spin–orbit coupling is left out, which can move the gradients at and beside Au. In our tests it moved some heavy elements' by next to nothing, and Bi's in Bi₂Se₃ by over half.", "The line was fitted to shifts from −1.47 to +2.45 mm/s, so one outside that range may be further off."], "values": {"sites": {"Au": {"isomer_shift_mm_per_s": null, "quadrupole_splitting_mm_per_s": 0.28, "Vzz_1e21_V_per_m2": 2.41, "asymmetry": 0.71, "Vzz_axis": "along c"}}}, "structure": {"cell": {"a": 4.427, "b": 18.237, "c": 4.372}, "sites": [["La", "4c", 0, 0.1077, 0.25], ["Au", "4c", 0, 0.3278, 0.25], ["Ga", "4c", 0, 0.467, 0.25], ["Ga", "4c", 0, 0.7508, 0.25]], "relaxed_in": "r²SCAN", "starting_structure": "a calculated one from the Alexandria database"}, "ground_state": {"method": "r²SCAN", "program": "dft", "energy_above_hull_meV_per_atom": 9, "magnetic_order": "none"}, "notes_on_the_results": {"notes": ["The parameters are for atoms at rest. Velocities are for the γ ray of 77.3 keV. The splitting has the sign of eQVzz, for the ground level's tabulated quadrupole moment Q of +547 mb (Stone, IAEA, INDC(NDS)-0833, 2021).", "At Au the isomer shift comes out as +4.51 mm/s.", "At Au, a coarser mesh of k-points changes the quadrupole splitting by 0.04 mm/s.", "By Löwdin's projections in the DFT code, Au's d orbitals hold 9.50 electrons, and dxy + dx²−y² − (dxz + dyz)/2 − dz² is 0.00, with z along the axis of Vzz. These counts move charge from anions to cations, so they compare only between sites with like neighbours, and to about 0.03 electron. A positive imbalance makes Vzz more positive, but uneven p orbitals, which aren't counted, often outweigh it.", "The isomer shift is against a source in Pt, from the density at the nucleus by a straight line that is fitted to the measured shifts of 12 sites. It misses those by nearly a fifth of their range, so the shift isn't given as a value."]}, "run_times": {"this_property": ["r²SCAN single point with electric field gradients (8 atoms, 2,560 k-points): 3.3 min on 4 vCPUs (Intel Xeon).", "r²SCAN single point with electric field gradients on a coarser k-mesh as a check (8 atoms, 1,188 k-points): 63 s on 4 vCPUs (Intel Xeon).", "r²SCAN single point (8 atoms, 512 k-points): 35 s on 4 vCPUs (AMD EPYC).", "Together these used 20 vCPU-minutes."]}}